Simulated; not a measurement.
{"material": "P6₃/mmc Ti₂GaN(0001) on Cmcm YGe(010)", "family": "joints between two conductors", "design": {"substrate": "YGe", "film": "Ti2GaN", "fit": 1}, "method": "One abrupt interface between two stoichiometric slabs in vacuum, at 0 K, with the film strained to the substrate. Indices are on the axes of each space group's standard setting. Each crystal was relaxed beforehand in r²SCAN+rVV10 in VASP. The learned potential PET-MAD ranked its faces and endings, and with D3 chose the arrangement, and but for magnetic metals and some other magnets set the film's thinning and inner displacements and each slab's far face, which DFT holds as they are. On earlier builds of our DFT code (PAW, 480 eV, dipole correction), r²SCAN+rVV10 first relaxed up to 6 Å on each side of the interface, and the same atoms of each slab alone, for up to three pairs of endings. The values are those of the pair with the highest work of separation less the cost of its two cuts, which is the potential's less what the bare slabs gain in DFT.", "check_against_measurements": {"summary": "The works were compared with published values for 30 pairs. The 6 pairs of solid elements, whose values rest on estimated surface energies, were 0.27 J/m² off (root mean square), but the 24 of a metal on a carbide, nitride or boride, mostly measured as liquid drops and then raised by 28% (the median by which the solid metals' calculated surface energies exceed their liquids' measured surface tensions), were 1.3 J/m² too high on average, and their differences hardly beat predicting none (1.15 against 1.26 J/m²). The work functions of 41 faces, nearly all of elements, were 0.31 eV off, and 0.11 eV too low on average. Works between other compounds, and the distance, are unchecked. About a fifth of the library was added after this comparison: most of its magnets, ordered alloys and semimetals, every crystal of over 24 atoms, and those with Pr, Nd or a noble gas.", "properties": {"work of separation": {"bar": "missed, with an error in a change of 1.18 J/m², against a bar of 0.45 and 1.44 for predicting no change", "least_change_taken_as_resolved": "1.45 J/m²"}, "contact potential": {"bar": "missed, with an error in a change of 0.41 eV, against a bar of 0.30 and 0.82 for predicting no change", "least_change_taken_as_resolved": "0.45 eV"}}}, "warnings": ["Nothing tests how far the two crystals would react in time, or whether this interface could be grown. Other faces, endings or oxygen contents can give very different values."], "caution": "Some of these results are doubtful; see the notes after them.", "substrate": {"formula": "YGe", "space_group": "Cmcm", "lattice_lengths_A": [4.276, 10.685, 3.942], "face": "(010)", "cells_in_the_ending": 1, "outer_planes_before_relaxing": "Ge, Y at 0.6 Å, Y at 3.0 Å", "on_the_relaxed_bare_face": "each element's outermost atom lies at a depth of 0.0 Å for Ge and 0.2 Å for Y", "bare_work_function_eV": 4.43}, "film": {"formula": "Ti2GaN", "space_group": "P6_3/mmc", "lattice_lengths_A": [2.993, 2.993, 13.243], "face": "(0001)", "cells_in_the_ending": 1, "outer_planes_before_relaxing": "Ti, N at 1.2 Å, Ti at 2.3 Å", "on_the_relaxed_bare_face": "each element's outermost atom lies at a depth of 0.0 Å for Ti, 1.1 Å for N and 4.5 Å for Ga", "note": "The lattice lengths are the unstrained crystal's, and the bare levels the strained film's.", "bare_work_function_eV": 4.87}, "fit": "9 cells of Ti₂GaN(0001) on 4 of YGe(010), with [2-1-10] along [100], in 67.4 Å² and 120 atoms; the film is strained by +1.4% and −4.8% in the plane and +1.0% along its normal", "values": {"work_of_separation_J_per_m2": 3.49, "shortest_distance_across_A": 2.52, "contact_potential_eV": 0.43}, "standard_errors": {}, "definitions": {"work_of_separation_J_per_m2": "The energy to part the interface into two relaxed slabs, with the film still strained.", "shortest_distance_across_A": "The shortest distance between an atom of the substrate and one of the film.", "contact_potential_eV": "The film's work function less the substrate's, on the bare faces that join."}, "search": ["the learned potential PET-MAD, with D3's dispersion, relaxed 32 placings of 4 pairs of endings, and has a work of separation of 3.88 J/m² for this one", "YGe ends, before relaxing and in one cell of its face, in Ge, Y at 0.6 Å, Y at 3.0 Å", "Ti₂GaN ends, before relaxing and in one cell of its face, in Ti, N at 1.2 Å, Ti at 2.3 Å"], "other_endings": ["in the same DFT with YGe ending in Y, Ge at 0.6 Å, Ge at 2.4 Å, Y at 3.0 Å, which ranks 0.76 J/m² behind: contact potential +2.27 eV and work of separation 2.71 J/m², with a bare work function of 2.60 eV for YGe and Ti–Ge nearest across (its joined cell's furthest atom, of Ge, moved 1.49 Å; less sure, for a rearranged joined cell)"], "bonding": "shortest distance across 2.52 Å (Ti–Ge, the film's atom first); contacts within 1.17 times their covalent radii and 0.7 Å of both atoms' shortest: Ti–Ge 17.8 per nm² at 2.52–3.01 Å, Ti–Y 7.4 per nm² at 2.90–3.26 Å", "structure": {"cell_A": [[0.0, 8.553, 0.0], [-7.884, -4.276, 0.0], [0.0, 0.0, 40.96]], "symbols": "Ge Y Y Ge Ge Y Y Ge Ge Y Y Ge Ge Y Y Ge Ge Y Y Ge Ge Y Y Ge Ge Y Y Ge Ge Y Y Ge Ge Y Y Ge Ge Y Y Ge Ge Y Y Ge Ge Y Y Ge Ga Ti N Ti Ga Ti N Ti Ga Ti N Ti Ga Ti N Ti Ga Ti N Ti Ga Ti N Ti Ga Ti N Ti Ga Ti N Ti Ga Ti N Ti Ga Ti N Ti Ga Ti N Ti Ga Ti N Ti Ga Ti N Ti Ga Ti N Ti Ga Ti N Ti Ga Ti N Ti Ga Ti N Ti Ga Ti N Ti", "substrate_atoms": 48, "positions_from_the_learned_potential_A": [[-2.96, -0.0, 6.74], [-0.99, 2.14, 6.97], [-2.96, -0.0, 9.56], [-0.99, 2.14, 10.18], [-2.96, 2.14, 11.95], [-0.99, 0.0, 12.52], [-2.96, 2.14, 14.91], [-0.99, 4.28, 15.48], [-2.95, 0.0, 17.36], [-0.98, 2.14, 17.87], [-3.01, 4.28, 20.12], [-1.07, 2.36, 20.87], [-2.96, 4.28, 6.74], [-0.99, 6.41, 6.97], [-2.96, 4.27, 9.56], [-0.99, 6.41, 10.18], [-2.96, 6.41, 11.95], [-0.99, 4.28, 12.52], [-2.96, 6.41, 14.91], [-0.99, -0.0, 15.48], [-2.96, 4.28, 17.2], [-0.98, 6.41, 17.87], [-2.87, -0.0, 20.38], [-1.06, 6.19, 20.86], [-6.91, 4.28, 6.74], [-4.93, -2.14, 6.97], [-6.9, 4.27, 9.56], [-4.93, -2.14, 10.18], [-6.9, -2.14, 11.95], [-4.93, 4.28, 12.52], [-6.9, -2.14, 14.91], [-4.93, -0.0, 15.48], [-6.91, 4.28, 17.3], [-4.93, -2.14, 17.87], [-6.76, -0.0, 20.27], [-4.86, -2.26, 20.87], [-6.91, -0.0, 6.74], [-4.93, 2.14, 6.97], [-6.9, -0.0, 9.56], [-4.93, 2.14, 10.18], [-6.9, 2.14, 11.95], [-4.93, 0.0, 12.52], [-6.9, 2.14, 14.91], [-4.93, 4.28, 15.48], [-6.89, 0.0, 17.29], [-4.93, 2.14, 17.87], [-7.04, 4.28, 20.3], [-4.86, 2.26, 20.87], [-6.59, -0.0, 34.22], [-5.72, -1.43, 32.05], [-7.46, -1.43, 30.88], [-6.57, -0.0, 29.71], [-5.69, -1.43, 27.56], [-6.59, -0.0, 25.41], [-7.48, -1.43, 24.23], [-5.75, -1.41, 23.11], [-6.59, 2.85, 34.22], [-5.72, 1.42, 32.05], [-7.46, 1.42, 30.88], [-6.57, 2.85, 29.71], [-5.69, 1.42, 27.56], [-6.56, 2.85, 25.41], [-7.48, 1.42, 24.22], [-5.75, 1.4, 23.11], [-6.59, -2.85, 34.22], [-5.72, 4.27, 32.05], [-7.46, 4.27, 30.88], [-6.57, -2.85, 29.71], [-5.69, 4.27, 27.56], [-6.56, -2.85, 25.41], [-7.42, 4.27, 24.28], [-5.63, 4.27, 23.02], [-3.97, 1.42, 34.22], [-3.09, -0.0, 32.05], [-4.83, -0.0, 30.88], [-3.94, 1.42, 29.71], [-3.06, -0.0, 27.56], [-3.95, 1.44, 25.43], [-4.86, -0.0, 24.27], [-3.12, -0.0, 23.27], [-3.97, 4.27, 34.22], [-3.09, 2.85, 32.05], [-4.83, 2.85, 30.88], [-3.94, 4.27, 29.71], [-3.06, 2.85, 27.56], [-3.93, 4.27, 25.37], [-4.83, 2.84, 24.23], [-3.08, 2.8, 23.0], [-3.97, -1.43, 34.22], [-3.09, 5.7, 32.05], [-4.83, 5.7, 30.88], [-3.94, -1.43, 29.71], [-3.06, 5.7, 27.56], [-3.95, -1.45, 25.43], [-4.83, 5.7, 24.23], [-3.08, 5.74, 23.0], [-1.34, 2.85, 34.22], [-0.46, 1.42, 32.05], [-2.2, 1.42, 30.88], [-1.32, 2.85, 29.71], [-0.43, 1.42, 27.56], [-1.32, 2.86, 25.39], [-2.2, 1.42, 24.26], [-0.45, 1.38, 23.12], [-1.34, 5.7, 34.22], [-0.46, 4.27, 32.05], [-2.2, 4.27, 30.88], [-1.32, 5.7, 29.71], [-0.43, 4.27, 27.56], [-1.32, 5.69, 25.39], [-2.22, 4.27, 24.18], [-0.52, 4.27, 22.97], [-1.34, -0.0, 34.22], [-0.46, 7.12, 32.05], [-2.2, 7.12, 30.88], [-1.32, -0.0, 29.71], [-0.43, 7.12, 27.56], [-1.3, -0.0, 25.44], [-2.2, 7.12, 24.26], [-0.45, 7.16, 23.12]], "relaxed_positions_A": [[-2.96, -0.0, 6.74], [-0.99, 2.14, 6.97], [-2.96, -0.0, 9.56], [-0.99, 2.14, 10.18], [-2.96, 2.14, 11.95], [-0.99, 0.0, 12.52], [-2.96, 2.14, 14.91], [-0.99, 4.28, 15.48], [-2.96, 0.0, 17.3], [-0.98, 2.14, 17.88], [-3.04, 4.28, 20.11], [-1.11, 2.36, 20.9], [-2.96, 4.28, 6.74], [-0.99, 6.41, 6.97], [-2.96, 4.27, 9.56], [-0.99, 6.41, 10.18], [-2.96, 6.41, 11.95], [-0.99, 4.28, 12.52], [-2.96, 6.41, 14.91], [-0.99, 0.0, 15.48], [-2.96, 4.28, 17.23], [-0.98, 6.41, 17.88], [-2.96, 0.01, 20.31], [-1.12, 6.21, 20.9], [-6.91, 4.28, 6.74], [-4.93, -2.14, 6.97], [-6.9, 4.27, 9.56], [-4.93, -2.14, 10.18], [-6.9, -2.14, 11.95], [-4.93, 4.28, 12.52], [-6.9, -2.14, 14.91], [-4.93, 0.0, 15.48], [-6.91, 4.28, 17.3], [-4.96, -2.13, 17.88], [-6.76, -0.0, 20.28], [-4.9, -2.28, 20.85], [-6.91, -0.0, 6.74], [-4.93, 2.14, 6.97], [-6.9, -0.0, 9.56], [-4.93, 2.14, 10.18], [-6.9, 2.14, 11.95], [-4.93, 0.0, 12.52], [-6.9, 2.14, 14.91], [-4.93, 4.28, 15.48], [-6.91, 0.0, 17.29], [-4.96, 2.14, 17.87], [-7.14, 4.28, 20.32], [-4.9, 2.28, 20.85], [-6.53, -0.0, 34.25], [-5.65, -1.43, 32.08], [-7.39, -1.43, 30.91], [-6.51, -0.01, 29.73], [-5.62, -1.43, 27.59], [-6.55, -0.01, 25.4], [-7.44, -1.43, 24.22], [-5.69, -1.41, 23.09], [-6.53, 2.85, 34.25], [-5.65, 1.42, 32.08], [-7.39, 1.42, 30.91], [-6.51, 2.85, 29.73], [-5.62, 1.42, 27.59], [-6.52, 2.84, 25.4], [-7.44, 1.42, 24.22], [-5.69, 1.4, 23.09], [-6.53, -2.86, 34.25], [-5.65, 4.27, 32.08], [-7.39, 4.27, 30.91], [-6.51, -2.86, 29.73], [-5.62, 4.27, 27.59], [-6.52, -2.85, 25.41], [-7.37, 4.27, 24.28], [-5.57, 4.28, 22.99], [-3.9, 1.42, 34.25], [-3.02, -0.0, 32.08], [-4.77, -0.0, 30.91], [-3.88, 1.42, 29.73], [-2.99, -0.01, 27.59], [-3.9, 1.44, 25.43], [-4.8, -0.0, 24.28], [-3.06, -0.0, 23.21], [-3.9, 4.27, 34.25], [-3.02, 2.85, 32.08], [-4.77, 2.85, 30.91], [-3.88, 4.27, 29.73], [-2.99, 2.84, 27.59], [-3.9, 4.27, 25.37], [-4.78, 2.84, 24.23], [-3.04, 2.81, 23.01], [-3.9, -1.43, 34.25], [-3.02, 5.7, 32.08], [-4.77, 5.7, 30.91], [-3.88, -1.43, 29.73], [-2.99, 5.7, 27.59], [-3.91, -1.44, 25.43], [-4.78, 5.71, 24.23], [-3.04, 5.74, 23.01], [-1.27, 2.85, 34.25], [-0.4, 1.42, 32.08], [-2.14, 1.42, 30.91], [-1.25, 2.85, 29.73], [-0.36, 1.42, 27.59], [-1.27, 2.85, 25.39], [-2.15, 1.43, 24.27], [-0.41, 1.39, 23.12], [-1.27, 5.7, 34.25], [-0.4, 4.27, 32.08], [-2.14, 4.27, 30.91], [-1.25, 5.7, 29.73], [-0.36, 4.27, 27.59], [-1.28, 5.69, 25.4], [-2.17, 4.27, 24.2], [-0.49, 4.27, 22.98], [-1.27, -0.0, 34.25], [-0.4, 7.12, 32.08], [-2.14, 7.12, 30.91], [-1.25, -0.01, 29.73], [-0.36, 7.12, 27.59], [-1.27, -0.0, 25.45], [-2.15, 7.12, 24.27], [-0.41, 7.16, 23.12]], "largest_force_eV_per_A": 0.047}, "notes_on_the_results": {"warnings": [""]}, "run_times": ["structure search with the learned potential PET-MAD and D3 (120 atoms): 136 s on 16 vCPUs (AMD EPYC).", "r²SCAN+rVV10 relaxation of a slab in our DFT code, 4 runs (48 to 120 atoms): 16 to 230 s each on 16 vCPUs (AMD EPYC).", "r²SCAN+rVV10 single point of a slab in our DFT code, 3 runs (48 to 120 atoms): 31 to 208 s each on 16 vCPUs (AMD EPYC, Intel Xeon).", "r²SCAN+rVV10 single point of a slab in our DFT code, 2 runs (48 to 120 atoms): 76 to 670 s each on 16 vCPUs (AMD EPYC).", "r²SCAN+rVV10 relaxation of a slab in our DFT code (48 atoms): 63 s on 16 vCPUs (AMD EPYC).", "r²SCAN+rVV10 single point of a slab in our DFT code, 3 runs (72 to 120 atoms): 50 to 233 s each on 16 vCPUs (AMD EPYC, Intel Xeon).", "r²SCAN+rVV10 single point of a slab in our DFT code, 3 runs (48 atoms): 48 to 97 s each on 8 vCPUs (AMD EPYC, Intel Xeon).", "r²SCAN+rVV10 relaxation of a slab in our DFT code (48 atoms): 121 s on 8 vCPUs (Intel Xeon)."]}